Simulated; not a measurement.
{"formula": "InGaP2", "space_group": "I-42d", "property": "phonon spectrum", "method": {"name": "harmonic phonons by finite displacements in r²SCAN", "program": "The DFT code for the forces and phonopy 4.13 for the interpolation, with our own scripts for the force constants and sums", "known_error": "In our tests of r²SCAN on insulators without moments, the highest optical frequency at Γ, without any longitudinal shift, was typically 1.3% from the measured one (91 crystals) and the entropy at 298 K 1.2% (62), with nine in ten within about 6 and 4%, but one soft polar mode was 30% too low."}, "notes": ["The force constants are from frozen waves at 4 distinct wavevectors, on a superlattice that is at least 11 Å across.", "The LO–TO splitting is from Born charges and ε∞ found by perturbation theory with r²SCAN.", "The optical frequencies at Γ are without the shift of the longitudinal modes.", "The sums over the modes are given whether or not the crystal survives to each temperature, and leave out anharmonicity and thermal expansion.", "An instability between the calculated wavevectors could be missed, as could a weak one to a uniform strain.", "The Debye temperature is that of a Debye spectrum with the same mean frequency, and can lie far from the usual one, which rests on the sound waves.", "The dispersion's lines are in the reciprocal axes of the conventional cell, and run from Γ up to the wave that doubles the primitive cell. A point with * is interpolated, which is least sure for the lowest branches, and can make a real mode imaginary. At ζ = 0 the longitudinal modes have their shift for that direction.", "Wavevectors q are in the reciprocal axes of the conventional cell.", "The remaining notes are on the crystal's structure and ground state.", "The gap in r²SCAN is typically 20 to 30% too narrow, by our tests."], "caution": "The crystal's structure or ground state is in some doubt; see the notes after the results.", "values": {"has_imaginary_modes": false, "highest_frequency_cm-1": 385, "optical_frequencies_at_gamma_cm-1": [82, 82, 98, 101, 125, 125, 188, 188, 219, 312, 313, 317, 317, 318, 331, 331, 346, 351, 351, 366, 372], "highest_longitudinal_frequency_at_gamma_cm-1": 385, "frequencies_at_zone_boundary_cm-1": {"q = (1/2, 1/2, 0)": [64, 64, 67, 67, 81, 81, 112, 112, 166, 166, 204, 204, 314, 314, 316, 316, 334, 334, 339, 339, 354, 354, 368, 368], "q = (0, 0, 1)": [68, 68, 74, 74, 83, 83, 97, 97, 147, 147, 215, 215, 314, 314, 328, 328, 333, 333, 344, 344, 349, 349, 368, 368], "q = (1/2, 0, 1/2)": [70, 78, 82, 88, 90, 102, 118, 119, 142, 160, 184, 188, 303, 311, 315, 324, 327, 334, 346, 346, 359, 366, 367, 370]}, "dispersion_cm-1": {"(ζ, 0, 0)": {"ζ = 0": [0, 0, 0, 82, 82, 98, 101, 125, 126, 188, 188, 219, 312, 313, 317, 318, 322, 331, 346, 347, 351, 366, 371, 372], "ζ = 1/4*": [43, 51, 69, 83, 89, 98, 98, 122, 125, 184, 184, 208, 307, 315, 316, 321, 322, 328, 342, 347, 363, 365, 370, 372], "ζ = 1/2*": [67, 79, 81, 83, 100, 104, 114, 117, 138, 168, 176, 193, 303, 310, 316, 326, 326, 332, 345, 346, 358, 366, 367, 371], "ζ = 3/4*": [72, 78, 78, 83, 88, 96, 99, 104, 151, 153, 195, 206, 308, 312, 321, 328, 331, 338, 342, 349, 350, 360, 365, 365], "ζ = 1": [68, 68, 74, 74, 83, 83, 97, 97, 147, 147, 215, 215, 314, 314, 328, 328, 333, 333, 344, 344, 349, 349, 368, 368]}, "(ζ, ζ, 0)": {"ζ = 0": [0, 0, 0, 82, 82, 98, 101, 125, 126, 188, 188, 219, 312, 313, 317, 318, 322, 331, 346, 347, 351, 366, 371, 372], "ζ = 1/8*": [27, 35, 54, 82, 89, 96, 99, 123, 124, 186, 187, 214, 309, 314, 318, 319, 323, 329, 341, 346, 360, 366, 368, 373], "ζ = 1/4*": [50, 66, 77, 82, 94, 98, 99, 116, 121, 183, 190, 204, 306, 314, 319, 321, 323, 329, 339, 343, 364, 365, 368, 370], "ζ = 3/8*": [65, 67, 73, 79, 81, 88, 100, 119, 141, 180, 198, 203, 308, 314, 317, 320, 328, 333, 337, 340, 357, 362, 365, 371], "ζ = 1/2": [64, 64, 67, 67, 81, 81, 112, 112, 166, 166, 204, 204, 314, 314, 316, 316, 334, 334, 339, 339, 354, 354, 368, 368]}, "(0, 0, ζ)": {"ζ = 0": [0, 0, 0, 82, 82, 98, 101, 125, 125, 188, 188, 219, 312, 313, 317, 317, 331, 331, 346, 347, 351, 351, 366, 385], "ζ = 1/4*": [22, 22, 37, 82, 82, 96, 100, 120, 120, 193, 193, 213, 313, 315, 317, 317, 332, 332, 346, 348, 351, 351, 365, 383], "ζ = 1/2*": [43, 43, 71, 81, 81, 90, 100, 109, 109, 198, 203, 203, 316, 316, 317, 320, 332, 332, 343, 350, 350, 354, 360, 379], "ζ = 3/4*": [59, 59, 78, 78, 84, 85, 100, 100, 118, 175, 212, 212, 315, 315, 322, 327, 332, 332, 340, 349, 349, 352, 361, 374], "ζ = 1": [68, 68, 74, 74, 83, 83, 97, 97, 147, 147, 215, 215, 314, 314, 328, 328, 333, 333, 344, 344, 349, 349, 368, 368]}}, "density_of_states": {"bin_width_cm-1": 20, "percent_of_modes": [0, 0, 2, 10, 12, 8, 2, 2, 3, 8, 2, 0, 0, 0, 0, 13, 13, 11, 13, 0]}, "mean_frequency_cm-1": 227, "mean_frequency_by_element_cm-1": {"In": 124, "Ga": 175, "P": 305}, "debye_temperature_of_the_mean_frequency_K": 436, "widest_gap_cm-1": 84, "branch_groups": [{"branches": 12, "range_cm-1": [0, 219], "kinetic_energy_percent": {"In": 45, "Ga": 41, "P": 14}}, {"branches": 12, "range_cm-1": [303, 385], "kinetic_energy_percent": {"P": 86}}], "zero_point_energy_meV_per_atom": 42.3, "vibrational_free_energy_meV_per_atom": {"50 K": 42, "100 K": 39, "200 K": 23, "298 K": -2, "600 K": -120, "1000 K": -334}, "vibrational_entropy_J_per_K_mol_atoms": {"50 K": 3.1, "100 K": 9.2, "200 K": 20.3, "298 K": 28.6, "600 K": 45.0, "1000 K": 57.5}, "isochoric_heat_capacity_J_per_K_mol_atoms": {"50 K": 5.9, "100 K": 12.1, "200 K": 19.5, "298 K": 22.1, "600 K": 24.2, "1000 K": 24.7}, "isochoric_specific_heat_at_298_K_J_per_g_K": 0.359, "mean_on_site_force_constant_N_per_m": {"In": 148, "Ga": 160, "P": 183}, "rms_displacement_along_one_axis_at_298_K_Å": {"In": 0.093, "Ga": 0.088, "P": 0.085}, "rms_displacement_along_one_axis_at_0_K_Å": {"In": 0.04, "Ga": 0.043, "P": 0.048}, "rms_displacement_by_axis_at_298_K_Å": {"In": {"c": 0.095, "perpendicular to c": 0.092}, "Ga": {"c": 0.087, "perpendicular to c": 0.089}, "P": {"c": 0.085, "perpendicular to c": 0.085}}}, "measured": ["Measured on InGaP2 (alloy, F-43m): highest zone-centre phonon 372 cm⁻¹ (infrared transmission).", "Measured on Ga0.5In0.5P (R3m): zone-centre LO phonon 360 cm⁻¹ (film, InP-like LO mode, spontaneously ordered alloy, approximate, Raman scattering).", "Measured on Ga0.5In0.5P (R3m): zone-centre LO phonon 380 cm⁻¹ (film, GaP-like LO mode, spontaneously ordered alloy, approximate, Raman scattering)."], "structure": {"cell": {"a": 5.69, "c": 11.279}, "sites": [["In", "4a", 0, 0, 0], ["Ga", "4b", 0, 0, 0.5], ["P", "8d", 0.2771, 0.25, 0.125]], "relaxed_in": "r²SCAN", "starting_structure": "a calculated one from the Alexandria database"}, "ground_state": {"method": "r²SCAN", "program": "dft", "energy_above_hull_meV_per_atom": 12, "magnetic_order": "none"}, "notes_on_the_results": {"notes": ["The zone's boundary is listed only where a wave doubles the cell. The softest mode there has 73% of its kinetic energy on In and 17% on P. In moves furthest.", "The remaining notes are on the crystal's structure and ground state.", "Learned potentials relaxed some other structures of this formula and put them higher, and DFT didn't calculate them, so one may still be lower."]}, "run_times": {"this_property": ["r²SCAN single point, 9 runs (8 atoms, 128 k-points): 11 to 18 s each on 4 vCPUs (AMD EPYC), summing to 2.4 min.", "r²SCAN single point, 23 runs (16 atoms, 64 k-points): 8 to 29 s each on 16 vCPUs, summing to 4.7 min.", "r²SCAN DFPT permittivity and Born charges with their ground state (8 atoms, 75 k-points, 8×8×8 k-mesh for the density and further k-points of its own for the field's response): 63 s on 4 vCPUs (AMD EPYC).", "phonopy, phonon spectrum and thermal properties from given force constants (8 atoms): 2 s on 4 vCPUs (Intel Xeon).", "phonopy, phonon density of states from given force constants (8 atoms): 2 s on 4 vCPUs (AMD EPYC).", "phonopy, phonon dispersion from given force constants (8 atoms): 2 s on 4 vCPUs (AMD EPYC).", "Together these used 89 vCPU-minutes."]}}